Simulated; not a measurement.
{"formula": "Cu3Au", "space_group": "Pm-3m", "property": "relaxed structure and ground state", "method": {"name": "r²SCAN+rVV10", "program": "dft", "spin_orbit_shift_from": {"band gap": "r²SCAN+rVV10+SOC", "formation energy": "r²SCAN+rVV10+SOC"}, "in_general": "The crystal is relaxed with density functional theory in a plane-wave PAW code, using r²SCAN+rVV10, with spin. That is r²SCAN, a meta-GGA functional, with the nonlocal rVV10 term for dispersion forces. DFT starts from a learned potential's guess (PET-MAD or PET-OMat) where that lies near the starting structure, and from the starting structure too where the guess goes far. A few collinear magnetic orders are tried wherever a moment survives, and the relaxation keeps the starting symmetry unless such an order lowers it. All this is at 0 K, for perfectly ordered crystals, without zero-point energy, spin–orbit coupling or a Hubbard U.", "caveats": ["It also exists as a random alloy. This is the ordered form, which has the same cubic axes."]}, "values": {"volume_Å3_per_atom": 12.84, "density_g_per_cm3": 12.53, "formation_energy_eV_per_atom": -0.04, "cohesive_energy_eV_per_atom": 4.09, "band_gap_eV": 0.0, "formation_energy_with_spin_orbit_eV_per_atom": -0.053, "band_gap_with_spin_orbit_eV": 0.0, "magnetic_order": "none"}, "structure": {"cell": {"a": 3.717}, "sites": [["Cu", "3c", 0, 0.5, 0.5], ["Au", "1a", 0, 0, 0]], "relaxed_in": "r²SCAN+rVV10", "starting_structure": "a measured one from the Crystallography Open Database", "before_relaxation": {"space_group": "Pm-3m", "cell": {"a": 3.74}, "sites": [["Cu", "3c", 0, 0.5, 0.5], ["Au", "1a", 0, 0, 0]]}}, "measured": ["Measured at an unlisted temperature: a = 3.740 Å (Crystal Structures, page 89, 1973; COD 9013496). The relaxed volume is 1.8% smaller."], "notes_on_the_results": {"notes": ["Relaxed Cu₃Au: space group Pm-3m, 4 atoms in the primitive cell, 12.84 Å³ per atom, 12.53 g/cm³", "Neighbours: Cu has 8 Cu at 2.63 Å and 4 Au at 2.63 Å [cuboctahedron]. Au has 12 Cu at 2.63 Å [cuboctahedron]. The shortest Au–Au distance is 3.72 Å.", "Formation energy: −0.040 eV per atom, from fcc Cu (space group Fm-3m) and fcc Au (space group Fm-3m).", "Magnetism: no moments. No lower state came from starting with parallel spins.", "Band gap (r²SCAN+rVV10): none, so it is a metal. The density of states at the Fermi level, averaged over about 0.1 eV, is 0.26 per eV per atom.", "In r²SCAN+rVV10 it is a metal with spin–orbit coupling and without it. The coupling hardly changes the density of states at the Fermi level.", "In r²SCAN+rVV10 the coupling lowers the formation energy by 0.013 eV per atom, to −0.053."]}, "run_times": {"this_calculation": ["r²SCAN+rVV10 single point, 4 runs (4 atoms): from 4 s (686 k-points, light settings) to 5 s (686 k-points, spin-polarised, light settings) on 4 vCPUs (AMD EPYC), summing to 19 s.", "r²SCAN+rVV10 relaxation (4 atoms, 686 k-points, 5 steps): 7 s on 4 vCPUs (AMD EPYC).", "r²SCAN+rVV10 relaxation (4 atoms, 4,394 k-points, 5 steps): 5 s on 16 vCPUs (AMD EPYC).", "r²SCAN+rVV10 single point with band energies (4 atoms, 864 k-points, bands at 146 k-points): 7 s on 4 vCPUs (AMD EPYC).", "r²SCAN+rVV10 single point with density of states (4 atoms, 2,916 k-points): 10 s on 4 vCPUs (AMD EPYC).", "r²SCAN+rVV10+SOC single point with density of states (4 atoms, 2,916 k-points): 10 s on 16 vCPUs (Intel Xeon).", "Together these used 6.9 vCPU-minutes."]}}